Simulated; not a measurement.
{"formula": "Pt4GaSn", "space_group": "P4/mmm", "property": "orbital make-up of the electronic states", "method": {"name": "r²SCAN, with Löwdin's projections of the states", "program": "our DFT code", "known_error": "In our tests on 61 crystals, our DFT code and VASP agreed within 0.05 eV on a centre and 1 point on a share nine times in ten, but another choice of orbitals often changes a share by 10 to 60% of itself, and typically moves a centre by 0.1 eV, or by 0.3 for an early metal's d and 0.7 for a metal's p."}, "notes": ["Our DFT code projects the states on free atoms' orbitals, made orthogonal by Löwdin's method, and our own script averages over energy, so counts and shares are approximate.", "A shell's centre is the mean energy of the middle 80% of its filled states, over all its element's atoms, and its marks are the means around their 10% and 90% points. Its count includes its share of the bonds, so a formally empty shell has one too.", "Energies are from the Fermi level, and states are counted down to −12 eV, or −17 for Ga 4s, Ga 4p, Sn 5s and Sn 5p. A shell may have gaps between its marks, so its centre is a mean and needn't be a level. Weight in a distant band can pull a mark far out, and the centre too.", "Densities of states are of both spins, and are converged to about 5%, except beside narrow peaks and in dips. Those at the Fermi level are averaged over about 0.1 eV, so beside a steep edge they take in its tail.", "The rest of the states lies in shells that aren't named, such as most elements' outer s, or in no orbital, as between the atoms. Most metals' empty p shells aren't projected on, so their neighbours' counts and shares take in part of that weight.", "These states are calculated without spin–orbit coupling, which would split Pt 5d and Sn 5p."], "values": {"filled_shells": {"Pt 5d": {"electrons_per_atom": 9.0, "centre_eV": -3.08, "lower_mark_eV": -5.3, "upper_mark_eV": -1.3}, "Ga 4s": {"electrons_per_atom": 1.2, "centre_eV": -7.46, "lower_mark_eV": -9.2, "upper_mark_eV": -1.5}, "Ga 4p": {"electrons_per_atom": 2.2, "centre_eV": -4.25, "lower_mark_eV": -6.6, "upper_mark_eV": -0.9}, "Sn 5s": {"electrons_per_atom": 1.4, "centre_eV": -8.15, "lower_mark_eV": -9.9, "upper_mark_eV": -1.9}, "Sn 5p": {"electrons_per_atom": 2.5, "centre_eV": -4.27, "lower_mark_eV": -6.4, "upper_mark_eV": -1.1}}, "states_at_the_fermi_level_per_eV_per_atom": 0.32, "mean_states_per_eV_per_atom_in_ranges_from_the_fermi_level": {"−1.5 to 0 eV": 0.71, "−0.3 to 0 eV": 0.33, "0 to 0.3 eV": 0.32, "0 to 1.5 eV": 0.26}, "shares_at_the_fermi_level_percent": {"Pt 5d": 49, "Sn 5p": 15, "Ga 4p": 13, "Sn 5s": 5, "Ga 4s": 4, "the rest": 14}, "states_at_the_fermi_level_per_eV_per_atom_of_its_element": {"Pt 5d": 0.24, "Ga 4s": 0.072, "Ga 4p": 0.24, "Sn 5s": 0.089, "Sn 5p": 0.29}}, "structure": {"cell": {"a": 3.957, "c": 6.876}, "sites": [["Pt", "4i", 0, 0.5, 0.2312], ["Ga", "1a", 0, 0, 0], ["Sn", "1d", 0.5, 0.5, 0.5]], "relaxed_in": "r²SCAN", "starting_structure": "a calculated one from the Alexandria database"}, "ground_state": {"method": "r²SCAN", "program": "our DFT code", "energy_above_hull_meV_per_atom": 56, "magnetic_order": "none"}, "notes_on_the_results": {"notes": ["Within 1.5 eV of the Fermi level the density of states, per eV and atom and averaged over about 0.1 eV, is highest (1.74) at the lower end of that range. Within 1.5 eV of the Fermi level it is lowest (0.22) at +1.00 eV."]}, "run_times": {"this_property": ["Our DFT code, r²SCAN single point with density of states (6 atoms, 405 k-points, 2,890-point k-mesh for the density of states): 21 s on 4 vCPUs (AMD EPYC)."]}}